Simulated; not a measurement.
{"formula": "WTe2", "space_group": "P6_3/mmc", "property": "self-trapping of a carrier as a small polaron", "of": {"carrier": "hole"}, "method": {"name": "r²SCAN+rVV10 supercell at one k-point, searched from several distortions in PBEsol, with the carrier's self-interaction avoided by taking its energy from an orbital of the distorted, neutral cell and its forces from a run with a twentieth of it", "program": "VASP 6.6.1, with our DFT code for the permittivities", "known_error": "In 34 cases in oxides and halides, of which only three were free holes, it agreed with measurement on whether a carrier traps itself."}, "notes": ["A starting distortion around a single atom was calculated for W and Te.", "The values leave out spin–orbit coupling.", "The remaining notes are on the crystal's structure and ground state.", "A real form can lie above another if it is made at high pressure or temperature. DFT can also misrank two forms, as r²SCAN puts rutile above anatase, and hcp Co above bcc.", "Without spin–orbit coupling, a narrow gap in r²SCAN+rVV10 of a compound of Sb, Te, Hg or Tl can be too wide as well as too narrow.", "With spin–orbit coupling a gap in r²SCAN+rVV10 is usually too narrow, so it needn't be nearer the real one than the gap without."], "caution": "The crystal's structure or ground state is in some doubt; see the notes after the results.", "structure": {"cell": {"a": 3.539, "c": 14.212}, "sites": [["W", "2c", "1/3", "2/3", 0.25], ["Te", "4f", "1/3", "2/3", 0.6234]], "relaxed_in": "r²SCAN+rVV10", "starting_structure": "a calculated one from the Materials Project"}, "values": {"trapping_energy_eV": 0.0}, "ground_state": {"method": "r²SCAN+rVV10", "program": "our DFT code", "energy_above_hull_meV_per_atom": 30, "magnetic_order": "none"}, "notes_on_the_results": {"notes": ["The supercell has 54 atoms, and its images lie 10.6 Å apart. In that cell, at one mean-value k-point, away from Γ, VASP relaxed five starting distortions with PBEsol, in which none bound the hole, and then the likeliest of them with r²SCAN+rVV10. In r²SCAN+rVV10, at that k-point, the undistorted cell's highest filled orbital is 78% on W and 22% on Te, counting only what lies within spheres about the atoms.", "No self-trapped hole was found. From the likeliest starting structure it spread too far to count as localised in both functionals, even when the forces that it exerts on the atoms were artificially increased. So the trapping energy is given as 0. A large polaron, wider than the cell, isn't ruled out.", "The remaining notes are on the crystal's structure and ground state.", "The crystal lies 30 meV per atom above another structure of this formula, one from the Materials Project in space group Pmn2_1."]}, "run_times": {"this_property": ["Our DFT code, r²SCAN single point, 2 runs (6 atoms): 4 s (98 k-points) and 4 s (363 k-points) on 4 vCPUs (AMD EPYC 9R45).", "Our DFT code, r²SCAN single point with band energies, 3 runs (6 atoms, 98 k-points): from 4 s (bands at 24 k-points) to 6 s (bands at 14 k-points) on 4 vCPUs, summing to 16 s.", "Our DFT code, r²SCAN DFPT Γ-point phonons, permittivity and Born charges with their ground state (6 atoms, 243 k-points, further k-points of its own for the field's response): 71 s on 4 vCPUs (AMD EPYC 9R45)."]}}